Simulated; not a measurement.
{"formula": "YAg2Al2", "space_group": "I4/mmm", "property": "plasma frequency and Fermi velocity", "method": {"name": "r²SCAN", "program": "The DFT code and BoltzTraP2 26.3.1", "known_error": "In our tests on 28 metals, its plasma frequencies missed the measured ones by 13% in the median and were mostly too high, most of all in the magnets Fe and FeSn, at 1.7 and 2.6 times the measured."}, "notes": ["BoltzTraP2 interpolated the bands from 180 irreducible k-points. The sums over the Fermi surface are at 300 K, without spin–orbit coupling. The plasma frequency is Drude's, unscreened. All electrons are taken to have one mean free path λ, which isn't calculated. Correlations that make electrons heavier are left out."], "values": {"plasma_frequency_eV": 5.89, "rms_fermi_velocity_1e5_m_per_s": 7.41, "resistivity_times_mean_free_path_1e-16_ohm_m2": 11.4, "lowest_plasma_frequency_eV": 5.53, "highest_plasma_frequency_eV": 6.55, "resistivity_times_mean_free_path_along_best_axis_1e-16_ohm_m2": 9.06, "resistivity_times_mean_free_path_along_worst_axis_1e-16_ohm_m2": 13.2}, "structure": {"cell": {"a": 4.332, "c": 10.629}, "sites": [["Y", "2a", 0, 0, 0], ["Ag", "4d", 0, 0.5, 0.25], ["Al", "4e", 0, 0, 0.3821]], "relaxed_in": "r²SCAN", "starting_structure": "a calculated one from the Open Quantum Materials Database"}, "ground_state": {"method": "r²SCAN", "program": "dft", "energy_above_hull_meV_per_atom": 71, "magnetic_order": "none"}, "notes_on_the_results": {"notes": ["The plasma frequency is 5.53 eV in the ab plane and 6.55 along c, with a root mean square of 5.89. On their own k-mesh, these sums have 0.48 states per eV and atom at the Fermi level.", "The resistivity times λ is 13.2 × 10⁻¹⁶ Ω m² in the ab plane and 9.06 along c, with a harmonic mean of 11.4."]}, "run_times": {"this_property": ["r²SCAN single point with band energies, 3 runs (5 atoms, 512 k-points): from 5 s (bands at 89 k-points) to 11 s (bands at 320 k-points) on 4 vCPUs (AMD EPYC), summing to 22 s.", "BoltzTraP2, band interpolation and Boltzmann transport, 2 runs (5 atoms, 5 bands): 10 s (89 irreducible k-points) and 10 s (180 irreducible k-points) on 4 vCPUs (AMD EPYC).", "Together these used 2.8 vCPU-minutes."]}}